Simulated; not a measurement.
{"formula": "BaRu2In9", "space_group": "P6/mmm", "property": "Mössbauer parameters", "of": {"nucleus": "99Ru"}, "method": {"name": "r²SCAN", "program": "dft", "known_error": "In our tests its isomer shifts missed 11 measured ones by 0.06 mm/s on average, of a range of 1.9."}, "notes": ["The parameters are for atoms at rest. Velocities are for the γ ray of 89.4 keV. The coupling is eQVzz, for the excited level's tabulated quadrupole moment Q of +231 mb (Stone, IAEA, INDC(NDS)-0833, 2021).", "The isomer shift is against Ru metal, from the density at the nucleus by a straight line that is fitted to the measured shifts of 11 sites. Four of those are complex ions, which we calculated in salts of our own choice. We haven't compared this nucleus's calculated couplings with measured ones.", "Spin–orbit coupling is left out, which can move the gradients at and beside In. In our tests it moved some heavy elements' by next to nothing, and Bi's in Bi₂Se₃ by over half."], "structure": {"cell": {"a": 9.005, "c": 4.206}, "sites": [["Ba", "1a", 0, 0, 0], ["Ru", "2c", "1/3", "2/3", 0], ["In", "3f", 0.5, 0, 0], ["In", "6m", 0.2073, 0.4146, 0.5]], "relaxed_in": "r²SCAN", "starting_structure": "a calculated one from the Alexandria database"}, "values": {"sites": {"Ru": {"isomer_shift_mm_per_s": -0.56, "quadrupole_coupling_mm_per_s": 0.3, "Vzz_1e21_V_per_m2": 3.93, "asymmetry": 0, "Vzz_axis": "along c"}}}, "ground_state": {"method": "r²SCAN", "program": "dft", "energy_above_hull_meV_per_atom": 41, "magnetic_order": "none"}, "notes_on_the_results": {"notes": ["By Löwdin's projections, Ru's d orbitals hold 7.65 electrons, and dxy + dx²−y² − (dxz + dyz)/2 − dz² is −0.07, with z along the axis of Vzz. These counts move charge from anions to cations, so they compare only between sites with like neighbours, and to about 0.03 electron. A positive imbalance makes Vzz more positive, but uneven p orbitals, which aren't counted, often outweigh it."]}, "run_times": {"this_property": ["r²SCAN single point with electric field gradients (12 atoms, 735 k-points): 11 s on 16 vCPUs (AMD EPYC).", "r²SCAN single point with electric field gradients (12 atoms, 432 k-points): 28 s on 4 vCPUs (AMD EPYC).", "r²SCAN single point (12 atoms, 432 k-points): 40 s on 4 vCPUs (AMD EPYC).", "Together these used 7.5 vCPU-minutes."]}}